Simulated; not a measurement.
{"formula": "BiAuS2", "space_group": "R-3m", "property": "spin–orbit splittings at the band edges", "method": {"name": "r²SCAN with spin–orbit coupling", "program": "dft", "known_error": "In our tests on 11 semiconductors with no atom heavier than tellurium, r²SCAN's split-off energies were typically 5% under the measured ones (in Carrier and Wei, arXiv:cond-mat/0403409), while its gaps are usually too narrow, and its spin splittings have had only one test against measurement (Sakano et al., arXiv:1205.3005)."}, "notes": ["The bands, and so the gap, were made self-consistent with spin–orbit coupling, with no atom moved.", "The crystal has an inversion, which with time reversal keeps every level twofold, so no band's spins are split.", "Coordinates of k are in the reciprocal axes of the conventional cell.", "The remaining notes are on the crystal's structure and ground state.", "Without spin–orbit coupling, the gap in r²SCAN+rVV10 of a compound of Pb, Bi or Po can be far wider than the real one, as it is in PbTe and Bi₂Te₃.", "With spin–orbit coupling a gap in r²SCAN+rVV10 is usually too narrow, so it needn't be nearer the real one than the gap without."], "caution": "The crystal's structure or ground state is in some doubt; see the notes after the results.", "structure": {"cell": {"a": 4.165, "c": 22.36}, "sites": [["Bi", "3a", 0, 0, 0], ["Au", "3b", 0, 0, 0.5], ["S", "6c", 0, 0, 0.3987]], "relaxed_in": "r²SCAN+rVV10", "starting_structure": "a calculated one from the Alexandria database"}, "values": {"r²SCAN_gap_without_the_coupling_eV": 1.04, "r²SCAN_gap_with_the_coupling_eV": 0.44, "valence_top_at": "near k = (0.26, 0.26, 1.5)", "conduction_bottom_at": "Γ", "valence_spin_splitting_meV": 0, "valence_spin_splitting_coefficient_α_eV_Å": 0, "conduction_spin_splitting_meV": 0, "conduction_spin_splitting_coefficient_α_eV_Å": 0}, "ground_state": {"method": "r²SCAN+rVV10", "program": "dft", "energy_above_hull_meV_per_atom": 91, "magnetic_order": "none"}, "notes_on_the_results": {"notes": ["Without the coupling, neither edge is a threefold level that lies clear of the other bands, so no split-off energy is given.", "The remaining notes are on the crystal's structure and ground state.", "Another structure of this formula, one built by analogy with a form of AgBiS₂, in space group P3_221, lies 36 meV per atom below the crystal."]}, "run_times": {"this_property": ["r²SCAN single point, 2 runs (4 atoms): 4 s (100 k-points) and 8 s (392 k-points) on 4 vCPUs (AMD EPYC).", "r²SCAN single point with band energies, 6 runs (4 atoms, 100 k-points): from 5 s (bands at 15 k-points) to 8 s (bands at 30 k-points) on 4 vCPUs (AMD EPYC), summing to 39 s.", "r²SCAN+SOC single point with band energies (4 atoms, 100 k-points, with a search for the band edges over many further k-points): 7 s on 16 vCPUs (AMD EPYC).", "Together these used 5.3 vCPU-minutes."]}}